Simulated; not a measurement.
{"formula": "VAlB4", "space_group": "P6/mmm", "property": "magnetic ordering temperature, exchange couplings and magnons", "method": {"name": "r²SCAN linear response, with a classical Monte Carlo", "program": "The DFT code and UppASD 6.0.2"}, "notes": ["The spins are turned slightly, with all the electrons free to relax, and the energy is mapped on E = −Σ J e·e over pairs of unit vectors, so a positive J favours parallel spins.", "The Curie–Weiss temperature is much rougher than an ordering temperature, and can have the wrong sign where couplings compete.", "A coupling's neighbours are the number of such pairs that an atom of its first site has, on average."], "caution": "Some of these results are doubtful; see the notes after them.", "values": {"neel_temperature_K": 254, "mean_field_temperature_K": 353, "curie_weiss_temperature_K": -475, "model_keeps_the_order": true, "magnon_bandwidth_meV": 409, "fastest_magnon_speed_km_per_s": 180, "mean_spins_with_what_they_induce_μB": {"V": 0.62}, "chief_couplings": [{"pair": "V–V", "distance_Å": 2.95, "neighbours": 6, "spins": "67% opposed", "J_meV": -18.0}, {"pair": "V–V", "distance_Å": 5.11, "neighbours": 6, "spins": "67% opposed", "J_meV": -2.9}, {"pair": "V–V", "distance_Å": 5.9, "neighbours": 2, "spins": "parallel", "J_meV": 5.0}, {"pair": "V–V", "distance_Å": 5.9, "neighbours": 4, "spins": "parallel", "J_meV": 3.3}, {"pair": "V–V", "distance_Å": 6.49, "neighbours": 2, "spins": "opposed", "J_meV": -3.3}, {"pair": "V–V", "distance_Å": 7.13, "neighbours": 12, "spins": "33% opposed", "J_meV": -0.7}, {"pair": "V–V", "distance_Å": 8.77, "neighbours": 8, "spins": "opposed", "J_meV": -1.5}, {"pair": "V–V", "distance_Å": 8.77, "neighbours": 4, "spins": "opposed", "J_meV": -0.8}, {"pair": "V–V", "distance_Å": 8.85, "neighbours": 2, "spins": "parallel", "J_meV": -0.9}, {"pair": "V–V", "distance_Å": 8.85, "neighbours": 4, "spins": "opposed", "J_meV": -0.3}]}, "structure": {"cell": {"a": 2.951, "c": 6.489}, "sites": [["V", "1a", 0, 0, 0], ["Al", "1b", 0, 0, 0.5], ["B", "4h", "1/3", "2/3", 0.2484]], "relaxed_in": "r²SCAN", "starting_structure": "a calculated one from the Open Quantum Materials Database"}, "ground_state": {"method": "r²SCAN", "program": "dft", "energy_above_hull_meV_per_atom": 39, "magnetic_order": "antiferromagnetic"}, "notes_on_the_results": {"notes": ["The state that began with all its spins parallel has lost its moments, and lies 20 meV per spin above this order in r²SCAN, which is far less than parallel spins do in the model. So its spins don't follow the model, and none of these values can be relied on.", "In this calculation it is a metal.", "All of one atom's couplings add up to: V +91.2 meV. In such a sum each counts as positive where it favours this order. The model fades them out between 12 and 24 Å, and each sum is of the faded ones, though the chief couplings are given whole. In the model, parallel spins lie 107 meV per spin above this order, with the structure held.", "In the model this order is stable against every small turn, so no spiral, canting or other order lies lower.", "Moments this small change their size as they turn, which the model leaves out, so the temperatures may be wrong by a factor of two or more. Couplings that oppose this order cancel 40% of those that favour it. The Monte Carlo's figure is sensitive to errors in that share.", "The magnons are from linear spin-wave theory without anisotropy. The long waves' speed in the slowest direction couldn't be settled. The higher magnons would be broadened by the electrons' spin flips. The model holds these small moments at a fixed size, so its magnons may be far off.", "The response is on a k-mesh of 960 points, with a smearing of 0.1 eV.", "A metal's distant couplings converge slowly. In our test on 142 metals of up to 16 atoms, by the force theorem, a k-mesh 1.5 times as fine, with the couplings faded out by 36 Å, changed the mean-field temperature by a median 1%. It changed those stiffnesses and magnon speeds that we would give as values by a median 3%, and one in ten by over 14%, and it reversed the order's stability against small turns in 9 of the metals.", "The remaining notes are on the crystal's structure and ground state.", "Another structure of this formula, one from Alexandria in space group Immm, lies 17 meV per atom below the crystal.", "Only some starts reach its moments, and DFT often gives such a metal moments that the real one lacks, so this one's may not be real."]}, "run_times": {"this_property": ["r²SCAN single point (12 atoms, 200 k-points, spin-polarised, light settings): 19 s on 4 vCPUs (Intel Xeon).", "r²SCAN single point with exchange couplings (12 atoms, 960 k-points, spin-polarised): 13 min on 4 vCPUs (Intel Xeon).", "UppASD, classical Heisenberg Monte Carlo temperature scan with the model's ground state and spin waves (2 spins and 1,182 couplings per cell, supercells of some thousands of spins): 4.5 min on 4 vCPUs (AMD EPYC).", "Together these used 73 vCPU-minutes."]}}